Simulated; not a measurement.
{"formula": "ZnHfCl6", "space_group": "P-31c", "property": "Bader charges", "method": {"name": "r²SCAN+rVV10, with Bader's analysis of the density", "program": "our DFT code", "known_error": "In our tests on over 100 crystals, our DFT code's and VASP's mean charges of an element differed by 0.01 e in the median, and by about 0.3 e at most, in perchlorates, where our DFT code's match a calculation with all the electrons."}, "notes": ["A Bader charge is not an oxidation state: in a salt it's usually smaller, and in an alloy it also counts how the atoms share the space.", "Our own script averages the atoms' charges, and gives any maximum of the density on a bond between two like atoms of a non-metal or metalloid to those atoms.", "The values leave out spin–orbit coupling.", "The remaining notes are on the crystal's structure and ground state.", "The gap of a halide in r²SCAN+rVV10 is typically 25 to 35% too narrow, by our tests."], "structure": {"cell": {"a": 6.222, "c": 11.717}, "sites": [["Zn", "2a", 0, 0, 0.25], ["Hf", "2c", "1/3", "2/3", 0.25], ["Cl", "12i", 0.0202, 0.3338, 0.1301]], "relaxed_in": "r²SCAN+rVV10", "starting_structure": "a calculated one, made by putting other elements into a structure from the Materials Project or the Crystallography Open Database and relaxing it with the learned potential PET-OMat"}, "values": {"mean_charges_e": {"Zn": 1.24, "Hf": 2.5, "Cl": -0.62}, "mean_basin_volumes_Å3": {"Zn": 10.2, "Hf": 11.4, "Cl": 29.1}}, "ground_state": {"method": "r²SCAN+rVV10", "program": "our DFT code", "energy_above_hull_meV_per_atom": 0, "magnetic_order": "none"}, "run_times": {"this_property": ["Our DFT code, r²SCAN+rVV10 single point with Bader charges (16 atoms, 144 k-points): 15 s on 16 vCPUs (Intel Xeon)."]}}